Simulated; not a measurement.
{"formula": "Nb6VRu5", "space_group": "Cmmm", "property": "orbital make-up of the electronic states", "method": {"name": "r²SCAN, with Löwdin's projections of the states", "program": "our DFT code", "known_error": "In our tests on 61 crystals, our DFT code and VASP agreed within 0.05 eV on a centre and 1 point on a share nine times in ten, but another choice of orbitals often changes a share by 10 to 60% of itself, and typically moves a centre by 0.1 eV, or by 0.3 for an early metal's d and 0.7 for a metal's p."}, "notes": ["Our DFT code projects the states on free atoms' orbitals, made orthogonal by Löwdin's method, and our own script averages over energy, so counts and shares are approximate.", "A shell's centre is the mean energy of the middle 80% of its filled states, over all its element's atoms, and its marks are the means around their 10% and 90% points. Its count includes its share of the bonds, so a formally empty shell has one too.", "Energies are from the Fermi level, and states are counted down to −12 eV, or −17 for Nb 4d and V 3d. A shell may have gaps between its marks, so its centre is a mean and needn't be a level. Weight in a distant band can pull a mark far out, and the centre too.", "Densities of states are of both spins, and are converged to about 5%, except beside narrow peaks and in dips. Those at the Fermi level are averaged over about 0.1 eV, so beside a steep edge they take in its tail.", "The rest of the states lies in shells that aren't named, such as most elements' outer s, or in no orbital, as between the atoms. Most metals' empty p shells aren't projected on, so their neighbours' counts and shares take in part of that weight."], "structure": {"cell": {"a": 4.443, "b": 13.381, "c": 6.327}, "sites": [["Nb", "4k", 0, 0, 0.2447], ["Nb", "8n", 0, 0.3377, 0.246], ["V", "2b", 0.5, 0, 0], ["Ru", "2c", 0.5, 0, 0.5], ["Ru", "4i", 0, 0.1694, 0], ["Ru", "4j", 0, 0.1698, 0.5]], "relaxed_in": "r²SCAN", "starting_structure": "a calculated one from the Alexandria database"}, "values": {"filled_shells": {"Nb 4d": {"electrons_per_atom": 4.1, "centre_eV": -3.25, "lower_mark_eV": -5.2, "upper_mark_eV": -0.9}, "V 3d": {"electrons_per_atom": 4.0, "centre_eV": -1.72, "lower_mark_eV": -4.0, "upper_mark_eV": -0.7}, "Ru 4d": {"electrons_per_atom": 7.2, "centre_eV": -3.54, "lower_mark_eV": -5.1, "upper_mark_eV": -1.7}}, "states_at_the_fermi_level_per_eV_per_atom": 0.81, "mean_states_per_eV_per_atom_in_ranges_from_the_fermi_level": {"−1.5 to 0 eV": 0.58, "−0.3 to 0 eV": 0.54, "0 to 0.3 eV": 1.33, "0 to 1.5 eV": 1.46}, "shares_at_the_fermi_level_percent": {"Nb 4d": 54, "Ru 4d": 37, "V 3d": 3, "the rest": 6}, "states_at_the_fermi_level_per_eV_per_atom_of_its_element": {"Nb 4d": 0.88, "V 3d": 0.32, "Ru 4d": 0.71}}, "ground_state": {"method": "r²SCAN", "program": "our DFT code", "energy_above_hull_meV_per_atom": 34, "magnetic_order": "none"}, "notes_on_the_results": {"notes": ["Within 1.5 eV of the Fermi level the density of states, per eV and atom and averaged over about 0.1 eV, is highest (1.64) at +0.70 eV. Within 1.5 eV of the Fermi level it is lowest (0.35) at −0.55 eV."]}, "run_times": {"this_property": ["Our DFT code, r²SCAN single point with density of states (12 atoms, 486 k-points, 2,816-point k-mesh for the density of states): 74 s on 16 vCPUs (Intel Xeon)."]}}